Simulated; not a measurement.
{"formula": "GaV4Se8", "space_group": "F-43m", "property": "relaxed structure and ground state", "method": {"name": "rVV10", "program": "VASP 6.6.1", "in_general": "The crystal is relaxed with density functional theory in VASP, a plane-wave PAW code, using rVV10, a nonlocal van der Waals functional, with spin. DFT starts from a learned potential's guess (PET-MAD or PET-OMat) where that lies near the starting structure, and from the starting structure too where the guess goes far. A few collinear magnetic orders are tried wherever a moment survives, and the relaxation keeps the starting symmetry unless such an order lowers it. All this is at 0 K, for perfectly ordered crystals, without zero-point energy, spin–orbit coupling or a Hubbard U. VASP gives the energies, forces and stresses, and our own optimiser moves the atoms and the cell, with the stress corrected for the finite cutoff.", "caveats": ["This functional's exchange is a GGA's, which makes a magnetic insulator's gap far too narrow, or closes it. In our test rev-vdW-DF2 gave NiCl₂ 1.0 eV, where HSE06 gave 4.2.", "The ground state's runs didn't search the filling of the open d or f shell, so a state of lower energy, perhaps with a gap, may have been missed."]}, "notes": ["This functional's exchange is a GGA's, which makes a magnetic insulator's gap far too narrow, or closes it. In our test rev-vdW-DF2 gave NiCl₂ 1.0 eV, where HSE06 gave 4.2."], "values": {"volume_Å3_per_atom": 21.08, "density_g_per_cm3": 5.49, "formation_energy_eV_per_atom": -0.685, "band_gap_eV": 0.0, "magnetic_order": "ferromagnetic", "net_spin_moment_μB_per_formula_unit": 5.0, "largest_atomic_spin_moment_μB": 1.17}, "structure": {"cell": {"a": 10.31}, "sites": [["Ga", "4a", 0, 0, 0], ["V", "16e", 0.3966, 0.3966, 0.3966], ["Se", "16e", 0.1374, 0.1374, 0.1374], ["Se", "16e", 0.6318, 0.6318, 0.6318]], "relaxed_in": "rVV10", "starting_structure": "a measured one from the Crystallography Open Database", "before_relaxation": {"space_group": "F-43m", "cell": {"a": 10.135}, "sites": [["Ga", "4a", 0, 0, 0], ["V", "16e", 0.3966, 0.3966, 0.3966], ["Se", "16e", 0.1363, 0.1363, 0.1363], ["Se", "16e", 0.6322, 0.6322, 0.6322]]}}, "measured": ["Measured at an unlisted temperature: a = 10.135 Å (Haeuseler et al., International Journal of Inorganic Materials 3, 409, 2001; COD 1526225). The relaxed volume is 5.3% larger. In the measured cell, the relaxed fractional coordinates put every atom within 0.02 Å of its measured place."], "notes_on_the_results": {"notes": ["Relaxed GaV₄Se₈: space group F-43m, 13 atoms in the primitive cell, 21.08 Å³ per atom, 5.49 g/cm³", "Neighbours: Ga has 4 Se at 2.45 Å [GaSe₄ tetrahedron]. V has 6 Se (3 at 2.46 and 3 at 2.72 Å) and 3 V at 3.02 Å [VSe₆ octahedron, uneven bonds, angles 74 to 103°]. Se1 has 1 Ga at 2.45 Å and 3 V at 2.72 Å. Se2 has 3 V at 2.46 Å.", "Formation energy: −0.685 eV per atom, from α-Ga (space group Cmce), bcc V (space group Im-3m) and trigonal Se (space group P3_121).", "Magnetism: ferromagnetic, with a net moment of 5.00 μB per formula unit (μ₀M = 0.213 T). The moments within atomic spheres, whose radii are about 0.4 of each atom's shortest bond and so grow with it, are V 1.17, Se1 −0.05, Se2 −0.07 μB.", "This is the lowest state found from six collinear starts. On the structure relaxed from parallel spins, rougher runs with fewer k-points give the states these energies in meV per V, by the share of V–V pairs that are opposed: parallel, 0; none at 3.02 Å, 2/3 at 4.27 Å and 2/3 at 6.35 Å, +10.2; 2/3 at 3.02 Å, none at 4.27 Å and 2/3 at 6.35 Å (0.8 μB on V), +68; 2/3 at 3.02 Å, 2/3 at 4.27 Å and 2/3 at 6.35 Å (0.8 μB on V), +71. With the full k-points, and relaxed only where that promised a gain, the best other state lies 10.2 meV per V higher. The list leaves out further states, from +71 up.", "The V ions lie on a symmetry axis with their d level partly filled, and no run started from a Jahn–Teller distortion that alternates from ion to ion. So rVV10 could have missed a gap that needs such a distortion, or an order of the orbitals or charges.", "Band gap (rVV10): none, or under 0.05 eV, as the valence and conduction bands touch or nearly do. The density of states at the Fermi level, averaged over about 0.1 eV, is 0.09 per eV per atom. Its spin polarisation is 100%, in favour of the minority spin. It is a half-metal: the majority spin has a gap of 0.80 eV, with the Fermi level 0.31 eV above the gap's lower edge."]}, "run_times": {"this_calculation": ["VASP, rVV10 single point, 6 runs (13 atoms): from 38 s (5×5×5 k-mesh, light settings) to 5.0 min (6×6×6 k-mesh, spin-polarised) on 16 vCPUs (AMD EPYC), summing to 13 min.", "VASP, rVV10 single point, 5 runs (26 atoms, spin-polarised): from 3.7 min (54 k-points, light settings) to 30 min (108 k-points) on 32 vCPUs, summing to 52 min.", "The learned potential PET-OMat, finite-difference Hessian to precondition DFT's relaxation (13 atoms): 13 s on 4 vCPUs (AMD EPYC).", "VASP, rVV10 relaxation (13 atoms, 4×4×4 k-mesh, spin-polarised, 3 steps): 7.9 min on 16 vCPUs (AMD EPYC).", "VASP, rVV10 single point with band energies (13 atoms, 6×6×6 k-mesh, bands at 130 k-points, spin-polarised): 11 min on 16 vCPUs (AMD EPYC).", "Together these used 36 vCPU-hours."]}}